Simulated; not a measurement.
{"formula": "FePd12Sn3", "space_group": "P4/mmm", "property": "Bader charges", "method": {"name": "r²SCAN, with Bader's analysis of the density", "program": "our DFT code", "known_error": "In our tests on over 100 crystals, our DFT code's and VASP's mean charges of an element differed by 0.01 e in the median, and by about 0.3 e at most, in perchlorates, where our DFT code's match a calculation with all the electrons."}, "notes": ["Sites are numbered by element in the order of the structure's list, and are given only where an element's atoms differ by 0.05 e or more.", "A Bader charge is not an oxidation state: in a salt it's usually smaller, and in an alloy it also counts how the atoms share the space.", "Our own script averages the atoms' charges, and gives any maximum of the density on a bond between two like atoms of a non-metal or metalloid to those atoms.", "Electrons between the atoms, as in an electride, count as an atom's unless the density has a maximum there.", "The values leave out spin–orbit coupling.", "The remaining notes are on the crystal's structure and ground state.", "r²SCAN puts the magnetic metals Cr, Fe and Co too low in energy beside many of their compounds, so one that has been made can seem unstable, most of all where that element is among its competing phases.", "r²SCAN can give a metal moments that are too large, or that the real one lacks, and can choose the wrong order."], "caution": "The crystal's structure or ground state is in some doubt; see the notes after the results.", "structure": {"cell": {"a": 3.976, "c": 15.81}, "sites": [["Fe", "1a", 0, 0, 0], ["Pd", "1c", 0.5, 0.5, 0], ["Pd", "1d", 0.5, 0.5, 0.5], ["Pd", "2h", 0.5, 0.5, 0.2457], ["Pd", "4i", 0, 0.5, 0.1173], ["Pd", "4i", 0, 0.5, 0.3725], ["Sn", "1b", 0, 0, 0.5], ["Sn", "2g", 0, 0, 0.2443]], "relaxed_in": "r²SCAN", "starting_structure": "a calculated one from the Alexandria database"}, "values": {"mean_charges_e": {"Fe": 0.86, "Pd": -0.29, "Sn": 0.87}, "charges_of_unlike_sites_e": {"Pd1": -0.24, "Pd2": -0.3, "Pd3": -0.3, "Pd4": -0.3, "Pd5": -0.29}, "mean_basin_volumes_Å3": {"Fe": 11.0, "Pd": 16.1, "Sn": 15.5}}, "ground_state": {"method": "r²SCAN", "program": "our DFT code", "energy_above_hull_meV_per_atom": 14, "magnetic_order": "ferromagnetic", "kind_of_order_is_decided_in_this_method": false}, "notes_on_the_results": {"notes": ["The remaining notes are on the crystal's structure and ground state.", "The magnetic order is undecided, since the lowest states are too close to rank with confidence."]}, "run_times": {"this_property": ["Our DFT code, r²SCAN single point with Bader charges (16 atoms, 1,152 k-points, spin-polarised): 3.5 min on 16 vCPUs (Intel Xeon)."]}}